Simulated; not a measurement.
{"formula": "CuCr4GeS8", "space_group": "F-43m", "property": "lattice thermal conductivity", "of": {"temperature_K": 600}, "method": {"name": "the phonons' Boltzmann equation with three-phonon, four-phonon and isotope scattering but none by electrons or spins, and wave-like tunnelling between branches, on forces from r²SCAN", "program": "The DFT code, phono3py 4.13 and FourPhonon 1.3, with our own scripts for the force constants", "known_error": "In our test on six metals, against the lattice's part in published calculations that have the electrons' scattering, three came within 15% and three were about 2 to 4 times too high, and four carbides and nitrides that we checked for their high values were 4 to 9 times too high."}, "notes": ["The crystal is taken as perfectly ordered, and any mixing of its elements on one kind of site, as in a solid solution, would usually lower the conductivity, and greatly if their masses differ widely.", "The conductivity is a mean over directions, for the perfect lattice as it is at 0 K, whether or not that survives to this temperature.", "The force constants were fitted to the forces in 56 randomly displaced supercells, without the long-range forces of Born charges, which need a gap.", "The forces are those of the ferromagnetic state that was calculated, at 0 K. Heat that the spins carry is left out, and so is their scattering of phonons. That scattering would lower the lattice's part, above all where the spins are disordered.", "In r²SCAN the crystal has no gap, or one of under 0.1 eV. Heat that electrons carry, which is most of a good metal's, is left out, and so is their scattering of phonons. In our test, InAs, InSb and black phosphorus, whose calculated gaps are under 0.1 eV, came within 13% of their measured conductivities. Cu, TiC and θ-TaN came within 15% of the lattice's part in published calculations that have that scattering, but W was 4 times as high. Al was about 2 to 3.5 times as high as published even without it. TiN, HfN, TaC and NbC, which were checked for their high values, were 4 to 9 times as high as published lattice parts.", "The strongest bonds set the cubic forces' share, which says little of a loosely held atom.", "The carriers' medians are weighted by the heat that each mode carries, and that of the free path needn't be the product of the other two. These medians follow whichever modes still carry the heat, so more scattering can raise them.", "Branches are counted from the lowest at each wavevector.", "The phonons' mesh has 729 wavevectors, and a listed mode's share of the heat is that of all its equivalent wavevectors together. The modes nearest Γ also stand for the longer waves that the mesh misses, so their shares, and those of the lowest frequencies, depend on the mesh.", "Tunnelling between branches is in the conductivity, and is left out of the shares of the heat and of the medians.", "An element's sites are numbered in the order in which the structure lists them.", "The heat capacity and the diffusivity too are the vibrations' alone.", "The supercells' electrons are smeared by 0.2 eV, which weakens any anomaly that comes from the Fermi surface.", "Wavevectors q are in the reciprocal axes of the conventional cell.", "The remaining notes are on the crystal's structure and ground state.", "Without a U, r²SCAN can turn an insulating sulfide or selenide with moments into a metal, as r²SCAN did GaV₄S₈ in our tests, though most such metals had no gap in HSE06 either.", "r²SCAN can give a metal moments that are too large, or that the real one lacks, and can choose the wrong order."], "structure": {"cell": {"a": 9.994}, "sites": [["Cu", "4a", 0, 0, 0], ["Cr", "16e", 0.6287, 0.6287, 0.6287], ["Ge", "4c", 0.25, 0.25, 0.25], ["S", "16e", 0.387, 0.387, 0.387], ["S", "16e", 0.8669, 0.8669, 0.8669]], "relaxed_in": "r²SCAN", "starting_structure": "a guess, made by putting other elements into another crystal's structure, and relaxing or resizing it with learned potentials"}, "values": {"conductivity_W_per_m_K": 3.8, "isotopically_pure_conductivity_W_per_m_K": 3.8, "conductivity_in_100_nm_grains_W_per_m_K": 2.8, "frequency_below_which_heat_is_carried_in_100_nm_grains_cm-1": {"50%": 70, "90%": 183}, "percent_of_heat_by_the_lowest_three_branches_in_100_nm_grains": 75, "lattice_thermal_diffusivity_mm2_per_s": 1.7, "isochoric_heat_capacity_MJ_per_m3_K": 2.25, "heat_carriers": {"median_free_path_nm": 23, "median_speed_km_per_s": 3.0, "median_lifetime_ps": 7.7, "percent_of_heat_capacity_that_carries_half_the_heat": 1.0}, "frequency_below_which_heat_is_carried_cm-1": {"50%": 59, "90%": 159}, "percent_of_heat_by_frequency_cm-1": {"0 to 20": 10, "20 to 40": 22, "40 to 60": 18, "60 to 80": 19, "80 to 100": 11, "100 to 120": 4, "120 to 140": 2, "140 to 160": 4, "160 to 180": 2, "180 to 200": 3, "over 200": 5}, "percent_of_heat_by_branch": {"1": 30, "2": 29, "3": 22, "4": 2, "5": 0, "6": 0, "7 to 42": 16}, "modes_that_carry_the_most_heat": [{"branch": 3, "at": "q = (1/9, 1/9, 1/9)", "equivalent_wavevectors": 8, "frequency_cm-1": 37, "speed_km_per_s": 5.7, "lifetime_ps": 19, "percent_of_heat": 5.7}, {"branch": 1, "at": "q = (1/9, 1/9, 1/9)", "equivalent_wavevectors": 8, "frequency_cm-1": 19, "speed_km_per_s": 3.0, "lifetime_ps": 61, "percent_of_heat": 5.1}, {"branch": 2, "at": "q = (1/9, 1/9, 1/9)", "equivalent_wavevectors": 8, "frequency_cm-1": 19, "speed_km_per_s": 3.0, "lifetime_ps": 61, "percent_of_heat": 5.1}, {"branch": 3, "at": "q = (2/9, 0, 0)", "equivalent_wavevectors": 6, "frequency_cm-1": 42, "speed_km_per_s": 5.5, "lifetime_ps": 19, "percent_of_heat": 3.8}, {"branch": 3, "at": "q = (1/3, 1/9, 1/9)", "equivalent_wavevectors": 24, "frequency_cm-1": 68, "speed_km_per_s": 5.1, "lifetime_ps": 6.5, "percent_of_heat": 3.4}, {"branch": 1, "at": "q = (1/3, 1/9, 1/9)", "equivalent_wavevectors": 24, "frequency_cm-1": 37, "speed_km_per_s": 3.1, "lifetime_ps": 16, "percent_of_heat": 3.0}, {"branch": 3, "at": "q = (2/9, 2/9, 0)", "equivalent_wavevectors": 12, "frequency_cm-1": 59, "speed_km_per_s": 5.3, "lifetime_ps": 9.1, "percent_of_heat": 2.8}, {"branch": 2, "at": "q = (1/3, 1/9, 1/9)", "equivalent_wavevectors": 24, "frequency_cm-1": 38, "speed_km_per_s": 3.0, "lifetime_ps": 15, "percent_of_heat": 2.8}], "heat_capacity_weighted_anharmonic_linewidth_percent_of_frequency": 2.1, "cubic_forces_at_classical_thermal_displacements_percent_of_harmonic": 23, "four_phonon_percent_of_heat_carrying_phonons_scattering": 9, "tunnelling_percent_of_conductivity": 8}, "ground_state": {"method": "r²SCAN", "program": "dft", "energy_above_hull_meV_per_atom": 4, "magnetic_order": "ferromagnetic"}, "notes_on_the_results": {"notes": ["The conductivity would be 10% higher without four-phonon scattering, and 1% lower in the relaxation-time approximation.", "Our own correction for the longest sound waves, which phono3py's mesh samples poorly, gives 11% of the conductivity.", "The grains' walls are taken to scatter every phonon. The conductivity in grains includes 0.32 W/(m K) of tunnelling, which was calculated again with the walls' scattering added to the modes' widths.", "Tunnelling isn't calculated again for the mean values without four-phonon scattering and with one isotope of each element, but is held at 0.31 W/(m K).", "By the fitted force constants, the lowest optical mode at Γ is 120 cm⁻¹, with 77% of its kinetic energy on Cu and 11% on Ge; and the lowest mode of the waves that double the cell, at L, is 73 cm⁻¹, moving the atoms mostly across the wavevector, with 43% of its kinetic energy on S (23% on S1 and 20% on S2), 36% on Cr, 11% on Ge and 10% on Cu. A mode can be low because its atoms are heavy, so these shares needn't show which atom is held most loosely.", "A separate calculation of its harmonic spectrum, by frozen waves, found no imaginary mode at its own wavevectors."]}, "run_times": {"this_property": ["Drawing of randomly displaced supercells: 1 s on 4 vCPUs (AMD EPYC).", "r²SCAN single point, 60 runs (spin-polarised): from 31 s (42 atoms, 24 k-points) to 3.7 min (70 atoms, 50 k-points) on 16 vCPUs (AMD EPYC), summing to 61 min.", "phono3py and FourPhonon, phonon Boltzmann transport with three-phonon scattering and randomly sampled four-phonon processes, after a fit of force constants to given forces (14 atoms, 729 three-phonon q-points): 88 s on 16 vCPUs (AMD EPYC).", "Together these used 17 vCPU-hours."]}}